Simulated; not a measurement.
{"formula": "K3Li3As2", "space_group": "R-3m", "property": "band gap", "method": {"name": "HSE06, without phonons or spin–orbit coupling, but for the values that name the coupling", "program": "dft", "known_error": "In our tests on 150 semiconductors to which it gave 1 to 4 eV, HSE06 missed the measured gap by 0.3 eV on average, and was up to about 1 eV too narrow in ionic ones."}, "notes": ["HSE06's band edges were sought on its k-mesh, at points where the ground state's bands lie at or near their edges, and where its own levels pointed to a narrower gap. So a place that symmetry doesn't fix is usually taken from those bands, and is only rough.", "Coordinates of k are in the reciprocal axes of the conventional cell."], "structure": {"cell": {"a": 5.914, "c": 22.078}, "sites": [["K", "3a", 0, 0, 0], ["K", "6c", 0, 0, 0.3968], ["Li", "9d", 0.5, 0, 0.5], ["As", "6c", 0, 0, 0.2472]], "relaxed_in": "r²SCAN+rVV10", "starting_structure": "a calculated one, made by putting other elements into a structure from the Materials Project or the Crystallography Open Database and relaxing it with the learned potential PET-OMat"}, "values": {"band_gap_eV": 1.61, "gap_type": "indirect", "valence_top_at": "near k = (0.19, 0.2, 1.48)", "conduction_bottom_at": "Γ", "least_direct_gap_eV": 1.79, "least_direct_gap_at": "Γ", "band_gap_with_spin_orbit_eV": 1.58}, "ground_state": {"method": "r²SCAN+rVV10", "program": "dft", "energy_above_hull_meV_per_atom": 37, "band_gap_eV": 1.4, "magnetic_order": "none"}, "notes_on_the_results": {"notes": ["The gap with spin–orbit coupling is HSE06's, less the 0.03 eV that the coupling takes from the gap in r²SCAN on this structure."]}, "run_times": {"this_property": ["HSE06 single point with band energies (8 atoms, 108 k-points, bands at 3 k-points): 22 s on 16 vCPUs (Intel Xeon).", "r²SCAN single point, 2 runs (8 atoms): 3 s (49 k-points) and 5 s (196 k-points) on 4 vCPUs (AMD EPYC).", "r²SCAN single point with band energies, 3 runs (8 atoms, 49 k-points): from 5 s (bands at 15 k-points) to 6 s (bands at 21 k-points) on 4 vCPUs, summing to 17 s.", "r²SCAN+SOC single point with band energies (8 atoms, 49 k-points, with a search for the band edges over many further k-points): 5 s on 16 vCPUs (Intel Xeon).", "Together these used 8.9 vCPU-minutes.", "Of these, the runs added for a study of the band edges with spin–orbit coupling (methods run: r²SCAN, r²SCAN+SOC) used 3.0 vCPU-minutes.", "A calculation may also rest on runs that weren't added for it."]}}